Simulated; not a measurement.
{"formula": "Pt3Sb2", "space_group": "Ibam", "property": "optical response and colour of a metal", "method": {"name": "r²SCAN", "program": "dft", "known_error": "In our tests on 21 metals, its reflectance near 633 nm missed the measured one by 4 percentage points in the median, but by 19 to 28 in copper, TiN and AuAl₂, and in an earlier test by 38 in VN."}, "notes": ["The spectrum is that of independent particles, without local fields or spin–orbit coupling. The free electrons' damping isn't calculated, but taken as 0.1 eV. The transitions between bands are smeared by 0.1 eV, and their lifetimes, which would smooth peaks and dips, are left out.", "A reflectance is a flat surface's at normal incidence, and the colour is that of its mirror reflection in daylight. They and ε are means over polarisations. The film is free-standing and has that mean ε, and the sunlight is AM1.5G. The sphere is far smaller than the wavelength, and a value for a range is a mean over photon energy.", "The lowest plasmon is taken as the first energy at which ε₁ rises through zero with an ε₂ under 2, or under 5 if that zero is sharp. The strongest peak of energy loss can lie far higher. Over 8 eV ε₁ often grazes zero, so the plasmon can be many eV wide, and another zero could have counted. Its energy hasn't been tested against measurement.", "The remaining notes are on the crystal's structure and ground state.", "A real form can lie above another if it is made at high pressure or temperature. DFT can also misrank two forms, as r²SCAN puts rutile above anatase, and hcp Co above bcc."], "structure": {"cell": {"a": 6.55, "b": 11.009, "c": 5.356}, "sites": [["Pt", "4a", 0, 0, 0.25], ["Pt", "8j", 0.1284, 0.3897, 0], ["Sb", "8j", 0.2399, 0.1542, 0]], "relaxed_in": "r²SCAN", "starting_structure": "a calculated one from the Materials Project"}, "values": {"unscreened_plasma_energy_of_free_electrons_eV": 3.97, "least_unscreened_plasma_energy_over_polarisations_eV": 3.68, "polarisation_of_plasmon_and_onset": "along b", "lowest_plasmon_eV": 16.48, "interband_onset_eV": null, "reflectance_percent": {"450 nm": 50, "550 nm": 53, "633 nm": 58, "650 nm": 60}, "permittivity_at_633_nm": {"ε1": -4.6, "ε2": 21}, "interband_ε2": {"0.5 eV": 49, "0.75 eV": 45, "1 eV": 40, "1.25 eV": 36, "1.5 eV": 33, "2 eV": 19, "3 eV": 16, "5 eV": 8.7}, "plasmonic_quality_−ε1/ε2_at_633_nm": 0.22, "colour_CIELAB": {"L*": 78, "a*": 1, "b*": 3, "C*": 4}, "sunlight_absorbed_by_an_opaque_piece_percent": 41, "daylight_through_a_10_nm_film_percent": 24, "width_of_hyperbolic_range_eV": 0.0, "absorption_of_a_small_sphere_in_water_um2_per_um3": {"400 to 700 nm": 15, "700 to 1350 nm": 4.1}, "mean_interband_ε2_from_800_to_2500_nm": 41}, "ground_state": {"method": "r²SCAN", "program": "dft", "energy_above_hull_meV_per_atom": 8, "magnetic_order": "none"}, "notes_on_the_results": {"notes": ["The free electrons' plasma energy is 3.97 eV (3.7 along a, 4.2 along b and 4.0 along c). The plasmon is given for light polarised along b, where the crystal conducts best. That polarisation's ε₁ first rises through zero at 1.23 eV, but with an ε₂ of 35 that is too damped to count as a plasmon. The lowest zero that is sharp, or has little loss, is the plasmon at 16.48 eV.", "For light polarised along b, the ε₂ of the transitions between bands is already over 1 at 0.3 eV, the lowest energy that is looked at, so no onset is given. A clear window, in which it stays under 1 just above the plasmon, is looked for only where the plasmon lies under 5 eV.", "At 633 nm, depending on the polarisation, it reflects 58% along a, 64% along b and 54% along c, a contrast of 10 points.", "The absorption of a small sphere of it in water has no strong, clear peak between 0.5 and 5 eV, but rises to 57 μm² per μm³ by 5 eV. The sphere's plasmon needs ε₁ near −3.5 and a small ε₂.", "From 2.05 eV to 3.09 eV, ε₁ is negative for one polarisation and positive for another, and that is the widest of several such stretches. But to count as hyperbolic it has to be larger in size than ε₂ in both, and no such range is 0.05 eV wide. Within that stretch it comes nearest at 2.32 eV, where ε is 2.3 + 18i along a, −5.4 + 17i along b and 2.9 + 19i along c.", "The remaining notes are on the crystal's structure and ground state.", "The crystal lies 8 meV per atom above another structure of this formula, one from our own calculations in space group R32."]}, "run_times": {"this_property": ["r²SCAN single point with independent-particle optics (10 atoms, 300 k-points, 87 empty bands): 21 min on 16 vCPUs (AMD EPYC)."]}}